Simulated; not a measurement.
{"formula": "SrIrPdSn2", "space_group": "P4/nmm", "property": "Mössbauer parameters", "of": {"nucleus": "119Sn"}, "method": {"name": "r²SCAN", "program": "dft", "known_error": "In our tests its isomer shifts missed 27 measured ones by 0.12 mm/s on average, and its splittings were typically a quarter off, and too large for tin(II)."}, "notes": ["The parameters are for atoms at rest. Velocities are for the γ ray of 23.87 keV. The splitting has the sign of eQVzz, for the excited level's tabulated quadrupole moment Q of −132 mb (Stone, IAEA, INDC(NDS)-0833, 2021). A site's number counts its element's sites in the structure's order.", "The isomer shift is against CaSnO₃ or SnO₂, from the density at the nucleus by a straight line that is fitted to the measured shifts of 27 sites. How well it ranks similar crystals hasn't been tested.", "Spin–orbit coupling is left out, which can move the gradients at and beside Ir and Sn. In our tests it moved some heavy elements' by next to nothing, and Bi's in Bi₂Se₃ by over half."], "structure": {"origin_choice": 2, "cell": {"a": 4.713, "c": 10.296}, "sites": [["Sr", "2c", 0.25, 0.25, 0.2457], ["Ir", "2c", 0.25, 0.25, 0.6258], ["Pd", "2a", 0.75, 0.25, 0], ["Sn", "2b", 0.75, 0.25, 0.5], ["Sn", "2c", 0.25, 0.25, 0.8774]], "relaxed_in": "r²SCAN", "starting_structure": "a calculated one from the Open Quantum Materials Database"}, "values": {"sites": {"Sn1": {"isomer_shift_mm_per_s": 1.66, "quadrupole_splitting_mm_per_s": 0.29, "Vzz_1e21_V_per_m2": -3.55, "asymmetry": 0, "Vzz_axis": "along c"}, "Sn2": {"isomer_shift_mm_per_s": 1.75, "quadrupole_splitting_mm_per_s": 0.66, "Vzz_1e21_V_per_m2": -7.93, "asymmetry": 0, "Vzz_axis": "along c (towards a neighbouring Ir)"}}, "mean_isomer_shift_mm_per_s": 1.71}, "ground_state": {"method": "r²SCAN", "program": "dft", "energy_above_hull_meV_per_atom": 0, "magnetic_order": "none"}, "notes_on_the_results": {"notes": ["By Löwdin's projections, Sn1's valence shell holds 1.34 s and 2.65 p electrons, of which the p orbital along the axis of Vzz holds 0.96 electrons, and the two across it 0.85 each on average; Sn2's valence shell holds 1.35 s and 2.78 p electrons, of which the p orbital along the axis of Vzz holds 0.94 electrons, and the two across it 0.92 each on average. These counts move charge from anions to cations, so they compare only between sites with like neighbours, and to about 0.03 electron. In our tests an imbalance of under 0.2 electron followed the gradient poorly. In a few test crystals an s electron was worth about +3.6 mm/s of shift, and a p electron −0.4."]}, "run_times": {"this_property": ["r²SCAN single point with electric field gradients (10 atoms, 1,690 k-points): 18 s on 16 vCPUs (AMD EPYC).", "r²SCAN single point with electric field gradients (10 atoms, 784 k-points): 31 s on 4 vCPUs (AMD EPYC).", "r²SCAN single point (10 atoms, 384 k-points): 32 s on 4 vCPUs (AMD EPYC).", "Together these used 9.0 vCPU-minutes."]}}